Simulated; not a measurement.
{"formula": "Rb3Ti3O(PO4)3(P2O7)", "space_group": "Pca2_1", "property": "relaxed structure and ground state", "method": {"name": "HSEsol", "program": "dft", "in_general": "The crystal is relaxed with density functional theory in a plane-wave PAW code, using HSEsol, a hybrid of PBEsol with a quarter of exact exchange at short range, with spin. DFT starts from a learned potential's guess (PET-MAD or PET-OMat) where that lies near the starting structure, and from the starting structure too where the guess goes far. A few collinear magnetic orders are tried wherever a moment survives, and the relaxation keeps the starting symmetry unless such an order lowers it. All this is at 0 K, for perfectly ordered crystals, without zero-point energy, spin–orbit coupling, a Hubbard U or long-range dispersion forces. Here r²SCAN relaxes each crystal first and searches its magnetic orders. HSEsol then relaxes it again on a coarser k-mesh, and its energy is corrected to the usual mesh by the change that r²SCAN shows between the two. In HSE06, where we tested it, that leaves an error of about 2 meV per atom in an insulator, and up to 20 in a metal. Where both functionals give a crystal no moments and a gap of over 0.15 eV, and r²SCAN shows that the coarser mesh displaces its structure, that is corrected in the same way."}, "structure": {"cell": {"a": 18.247, "b": 6.269, "c": 14.738}, "sites": [["Rb", "4a", 0.1491, 0.1295, 0], ["Rb", "4a", 0.153, 0.1283, 0.5534], ["Rb", "4a", 0.1762, 0.1498, 0.2781], ["Ti", "4a", 0.0445, 0.7454, 0.1534], ["Ti", "4a", 0.0509, 0.7452, 0.39], ["Ti", "4a", 0.1473, 0.7514, 0.7807], ["P", "4a", 0.0017, 0.2454, 0.421], ["P", "4a", 0.0098, 0.7548, 0.6237], ["P", "4a", 0.1022, 0.2522, 0.7774], ["P", "4a", 0.2225, 0.64, 0.1281], ["P", "4a", 0.2265, 0.6421, 0.4365], ["O", "4a", 0.0172, 0.7612, 0.0207], ["O", "4a", 0.0286, 0.7611, 0.5236], ["O", "4a", 0.0352, 0.4434, 0.1463], ["O", "4a", 0.0402, 0.0573, 0.1483], ["O", "4a", 0.0471, 0.4431, 0.3986], ["O", "4a", 0.0509, 0.0566, 0.3962], ["O", "4a", 0.0537, 0.2488, 0.8616], ["O", "4a", 0.0589, 0.2471, 0.6894], ["O", "4a", 0.0679, 0.7606, 0.8634], ["O", "4a", 0.0697, 0.7487, 0.2703], ["O", "4a", 0.0812, 0.7627, 0.6789], ["O", "4a", 0.1476, 0.7474, 0.1187], ["O", "4a", 0.1498, 0.4523, 0.7792], ["O", "4a", 0.1548, 0.0625, 0.7803], ["O", "4a", 0.1549, 0.7538, 0.4127], ["O", "4a", 0.212, 0.7564, 0.886], ["O", "4a", 0.2215, 0.4041, 0.1309], ["O", "4a", 0.2268, 0.4065, 0.4314], ["O", "4a", 0.2354, 0.723, 0.5394], ["O", "4a", 0.2345, 0.7529, 0.703]], "relaxed_in": "HSEsol", "starting_structure": "a measured one from the Crystallography Open Database", "before_relaxation": {"space_group": "Pca2_1", "cell": {"a": 18.281, "b": 6.293, "c": 14.773}, "sites": [["Rb", "4a", 0.1493, 0.1345, 0], ["Rb", "4a", 0.1544, 0.1315, 0.5541], ["Rb", "4a", 0.1751, 0.1556, 0.2783], ["Ti", "4a", 0.0444, 0.7429, 0.1531], ["Ti", "4a", 0.051, 0.7427, 0.3904], ["Ti", "4a", 0.1474, 0.7527, 0.7808], ["P", "4a", 0.0018, 0.246, 0.4208], ["P", "4a", 0.0098, 0.7555, 0.6241], ["P", "4a", 0.1029, 0.2556, 0.7772], ["P", "4a", 0.2228, 0.645, 0.1281], ["P", "4a", 0.2265, 0.6449, 0.4366], ["O", "4a", 0.0163, 0.7577, 0.0199], ["O", "4a", 0.0284, 0.7577, 0.5237], ["O", "4a", 0.0357, 0.4382, 0.1477], ["O", "4a", 0.0393, 0.0532, 0.1478], ["O", "4a", 0.0494, 0.4421, 0.396], ["O", "4a", 0.0506, 0.0568, 0.396], ["O", "4a", 0.054, 0.2557, 0.8624], ["O", "4a", 0.0594, 0.2524, 0.6902], ["O", "4a", 0.0672, 0.7606, 0.862], ["O", "4a", 0.071, 0.748, 0.269], ["O", "4a", 0.0819, 0.7624, 0.6776], ["O", "4a", 0.1481, 0.7482, 0.1167], ["O", "4a", 0.1518, 0.4552, 0.78], ["O", "4a", 0.1548, 0.0643, 0.7798], ["O", "4a", 0.1546, 0.7575, 0.4126], ["O", "4a", 0.2128, 0.7625, 0.887], ["O", "4a", 0.2221, 0.4075, 0.1323], ["O", "4a", 0.2277, 0.4116, 0.4312], ["O", "4a", 0.2347, 0.7253, 0.5399], ["O", "4a", 0.2357, 0.7586, 0.7039]]}}, "values": {"volume_Å3_per_atom": 13.6, "density_g_per_cm3": 3.45, "formation_energy_eV_per_atom": -2.742, "magnetic_order": "none"}, "measured": ["The calculation began from the structure of COD 2010096 (Duhlev, Acta Crystallographica Section C, 1994, doi:10.1107/S010827019400079X)."], "notes_on_the_results": {"notes": ["Relaxed Rb₃Ti₃O(PO₄)₃(P₂O₇): space group Pca2_1, 124 atoms in the primitive cell, 13.60 Å³ per atom, 3.45 g/cm³", "Neighbours: Rb1 has 11 O at 2.78 to 3.41 Å [1 more O at 3.58 Å]. Rb2 has 10 O at 2.74 to 3.37 Å [2 more O at 3.55 to 3.58 Å]. Rb3 has 11 O at 2.82 to 3.57 Å [2 more O at 3.70 to 3.71 Å]. Ti1, Ti2 and Ti3 have 6 O at 1.78 to 2.02 Å [TiO₆ octahedron, uneven bonds, angles 84 to 95°]. P1, P2, P3, P4 and P5 have 4 O at 1.48 to 1.61 Å. O1, O2, O4, O6 and O15 have 1 P at 1.51 to 1.53 Å, 1 Ti at 1.93 to 2.02 Å (P–O–Ti 142 to 175°) and 2 Rb at 2.93 to 3.35 Å. O3, O9 and O13 have 1 P at 1.53 Å and 1 Ti at 1.88 to 1.90 Å (P–O–Ti 144 to 173°). O5, O11 and O20 have 1 P at 1.53 to 1.54 Å, 1 Ti at 1.90 to 1.96 Å (P–O–Ti 147 to 160°) and 1 Rb at 3.17 to 3.48 Å. O7, O8 and O12 have 1 P at 1.52 to 1.53 Å, 1 Ti at 1.95 to 1.96 Å (P–O–Ti 137 to 147°) and 1 Rb at 2.74 to 2.97 Å. O10 has 2 Ti at 1.78 and 1.80 Å (154° apart) and 1 Rb at 3.18 Å. O14 has 1 P at 1.53 Å, 1 Ti at 1.96 Å (P–O–Ti 137°) and 3 Rb (1 at 3.13, 1 at 3.27 and 1 at 3.37 Å). O16 has 1 P at 1.53 Å, 1 Ti at 1.95 Å (P–O–Ti 146°) and 1 Rb at 3.10 Å. O17 and O18 have 1 P at 1.48 Å and 3 Rb at 2.82 to 3.09 Å. O19 has 2 P at 1.60 and 1.61 Å (136° apart) and 2 Rb at 2.96 and 3.36 Å. The shortest Rb–P distance is 3.46 Å, Ti–Ti 3.49 Å, Rb–Rb 3.70 Å and Rb–Ti 3.79 Å.", "Formation energy: −2.742 eV per atom, from bcc Rb (space group Im-3m), ω-Ti (space group P6/mmm, ferrimagnetic in the lowest state that our search found in HSEsol, unlike the real metal; HSEsol puts this form 27 meV per atom lower than hcp Ti), black P (space group Cmce; measured enthalpies usually start from red P or else from white P, which lies higher) and O₂ molecules.", "Magnetism: no moments.", "r²SCAN had relaxed the crystal to 13.88 Å³ per atom.", "Band gap (HSEsol): no result, since the search for the band edges couldn't be completed."]}, "run_times": {"this_calculation": ["The learned potential PET-MAD, first guess at the structure, which DFT may not use (124 atoms): 45 s on 4 vCPUs (AMD EPYC).", "r²SCAN single point, 4 runs (124 atoms): from 32 s (3 k-points) to 3.5 min (30 k-points) on 16 vCPUs, summing to 8.5 min.", "r²SCAN relaxation (124 atoms, 6 k-points, 8 steps): 91 s on 16 vCPUs (Intel Xeon).", "HSEsol relaxation (124 atoms, 3 k-points, 10 steps): 3.3 h on 32 vCPUs (Intel Xeon).", "r²SCAN single point with band energies, 2 runs (124 atoms, 6 k-points): 2.3 min (bands at 11 k-points) and 3.0 min (bands at 24 k-points) on 16 vCPUs (AMD EPYC).", "HSEsol single point with band energies, unfinished (124 atoms, 4 k-points, bands at 1 k-point): 10 h on 32 vCPUs (AMD EPYC).", "Together these used 429 vCPU-hours."]}}